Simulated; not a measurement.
{"formula": "Pd6Ge2Si", "space_group": "P-62m", "property": "optical response and colour of a metal", "method": {"name": "r²SCAN", "program": "dft", "known_error": "In our tests on 21 metals, its reflectance near 633 nm missed the measured one by 4 percentage points in the median, but by 19 to 28 in copper, TiN and AuAl₂, and in an earlier test by 38 in VN."}, "notes": ["The spectrum is that of independent particles, without local fields or spin–orbit coupling. The free electrons' damping isn't calculated, but taken as 0.1 eV. The transitions between bands are smeared by 0.1 eV, and their lifetimes, which would smooth peaks and dips, are left out.", "A reflectance is a flat surface's at normal incidence, and the colour is that of its mirror reflection in daylight. They and ε are means over polarisations. The film is free-standing and has that mean ε, and the sunlight is AM1.5G. The sphere is far smaller than the wavelength, and a value for a range is a mean over photon energy.", "The lowest plasmon is taken as the first energy at which ε₁ rises through zero with an ε₂ under 2, or under 5 if that zero is sharp. The strongest peak of energy loss can lie far higher. Over 8 eV ε₁ often grazes zero, so the plasmon can be many eV wide, and another zero could have counted. Its energy hasn't been tested against measurement."], "structure": {"cell": {"a": 6.614, "c": 3.489}, "sites": [["Pd", "3f", 0.2578, 0, 0], ["Pd", "3g", 0.6094, 0, 0.5], ["Ge", "2c", "1/3", "2/3", 0], ["Si", "1b", 0, 0, 0.5]], "relaxed_in": "r²SCAN", "starting_structure": "a calculated one from the Open Quantum Materials Database"}, "values": {"unscreened_plasma_energy_of_free_electrons_eV": 4.72, "least_unscreened_plasma_energy_over_polarisations_eV": 4.47, "polarisation_of_plasmon_and_onset": "along c", "lowest_plasmon_eV": 15.97, "interband_onset_eV": null, "reflectance_percent": {"450 nm": 55, "550 nm": 55, "633 nm": 51, "650 nm": 50}, "permittivity_at_633_nm": {"ε1": 6.8, "ε2": 21}, "interband_ε2": {"0.5 eV": 28, "0.75 eV": 18, "1 eV": 16, "1.25 eV": 22, "1.5 eV": 22, "2 eV": 21, "3 eV": 13, "5 eV": 7.8}, "colour_CIELAB": {"L*": 79, "a*": -4, "b*": -1, "C*": 4}, "sunlight_absorbed_by_an_opaque_piece_percent": 44, "daylight_through_a_10_nm_film_percent": 18, "width_of_hyperbolic_range_eV": 0.0, "absorption_of_a_small_sphere_in_water_um2_per_um3": {"400 to 700 nm": 14, "700 to 1350 nm": 6.0}, "mean_interband_ε2_from_800_to_2500_nm": 20}, "ground_state": {"method": "r²SCAN", "program": "dft", "energy_above_hull_meV_per_atom": 0, "magnetic_order": "none"}, "notes_on_the_results": {"notes": ["The free electrons' plasma energy is 4.72 eV (4.5 across c and 5.2 along c). The plasmon is given for light polarised along c, where the crystal conducts best. That polarisation's ε₁ first rises through zero at 1.04 eV, but with an ε₂ of 11 that is too damped to count as a plasmon. The lowest zero that is sharp, or has little loss, is the plasmon at 15.97 eV.", "Up to 8 eV, the mean ε₂ of the transitions between bands has a local peak of 25 at 2.3 eV. For light polarised along c, the ε₂ of the transitions between bands is already over 1 at 0.3 eV, the lowest energy that is looked at, so no onset is given. A clear window, in which it stays under 1 just above the plasmon, is looked for only where the plasmon lies under 5 eV.", "At 633 nm, depending on the polarisation, it reflects 50% across c and 54% along c, a contrast of 4 points.", "The absorption of a small sphere of it in water has no strong, clear peak between 0.5 and 5 eV, but rises to 60 μm² per μm³ by 5 eV. The sphere's plasmon needs ε₁ near −3.5 and a small ε₂.", "From 4.04 eV to 5.17 eV, ε₁ is negative for one polarisation and positive for another, and that is the widest of several such stretches. But to count as hyperbolic it has to be larger in size than ε₂ in both, and no such range is 0.05 eV wide. Within that stretch it comes nearest at 4.92 eV, where ε is −0.83 + 7.8i across c and 0.84 + 8.0i along c."]}, "run_times": {"this_property": ["r²SCAN single point with independent-particle optics (9 atoms, 637 k-points, 143 bands, k·p interpolation between the k-points): 1.9 min on 4 vCPUs (AMD EPYC)."]}}